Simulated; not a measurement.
{"formula": "Cs4CdNi3F12", "space_group": "R-3m", "property": "electronic permittivity and Born charges", "method": {"name": "HSE06 perturbation theory, with the ions held, on the structure from r²SCAN+U (U = 2.4 eV on Ni), in its magnetic order and averaged over that order's domains", "program": "dft", "known_error": "In our tests of HSE06 on 15 magnetic insulators, beside four in which it gave no value or didn't finish, the electronic permittivity was typically 6% from the measured one, and no crystal's mean error was much over 10%, except in two compounds of Eu, whose values were 20 and 51% too high."}, "notes": ["The indices and the reflectance, at normal incidence, hold well below the gap and above the vibrations, and the polarisability is by Clausius and Mossotti's relation. A single permittivity is a mean over directions, and the single index and the reflectance follow from the mean electronic permittivity. The principal indices are listed lowest first, and the birefringence is their spread.", "Tensors have x along a and y in the plane of a and b, and a Born tensor is that of the atom at its site's listed position, with a row for each direction of the field. An element's sites are numbered in the structure's order.", "The structure's stability wasn't tested in HSE06.", "The remaining notes are on the crystal's structure and ground state.", "In our tests on five chlorides and bromides, the gap in r²SCAN with a U was up to 1.5 eV too narrow. We have tested no fluoride, whose gap may be several eV too narrow.", "r²SCAN+U can choose the wrong magnetic order, or give one to a crystal that really has none."], "values": {"electronic_permittivity": 2.4, "refractive_index": 1.55, "principal_refractive_indices": [1.547, 1.547, 1.558], "birefringence": 0.011, "reflectance_below_the_gap": 0.047, "electronic_polarisability_Å3_per_formula_unit": 25.4, "electronic_permittivity_tensor": [[2.39, 0, 0], [0, 2.39, 0], [0, 0, 2.43]], "born_charges_e": [{"site": "Cs1", "mean": 1.37, "tensor": [[1.42, 0, 0], [0, 1.42, 0], [0, 0, 1.27]]}, {"site": "Cs2", "mean": 1.38, "tensor": [[1.4, 0, 0], [0, 1.4, 0], [0, 0, 1.34]]}, {"site": "Cd", "mean": 2.51, "tensor": [[2.55, 0, 0], [0, 2.55, 0], [0, 0, 2.43]]}, {"site": "Ni1", "mean": 1.98, "tensor": [[1.74, 0, 0], [0, 1.74, 0], [0, 0, 2.46]]}, {"site": "Ni2", "mean": 2.14, "tensor": [[2.04, 0, 0], [0, 2.04, 0], [0, 0, 2.33]]}, {"site": "F1", "mean": -1.15, "tensor": [[-1.17, 0.15, 0.03], [0.15, -0.99, -0.02], [0.01, -0.01, -1.28]]}, {"site": "F2", "mean": -1.23, "tensor": [[-1.39, 0.23, -0.31], [0.23, -1.12, 0.18], [-0.32, 0.19, -1.18]]}]}, "structure": {"cell": {"a": 6.208, "c": 30}, "sites": [["Cs", "6c", 0, 0, 0.1298], ["Cs", "6c", 0, 0, 0.2859], ["Cd", "3a", 0, 0, 0], ["Ni", "3b", 0, 0, 0.5], ["Ni", "6c", 0, 0, 0.4102], ["F", "18h", 0.1414, 0.8586, 0.4562], ["F", "18h", 0.1591, 0.8409, 0.6251]], "relaxed_in": "r²SCAN+U (U = 2.4 eV on Ni)", "starting_structure": "a measured one from the Crystallography Open Database"}, "ground_state": {"method": "r²SCAN+U", "program": "dft", "energy_above_hull_meV_per_atom": 0, "magnetic_order": "antiferromagnetic"}, "run_times": {"this_property": ["HSE06 single point (40 atoms, 9 k-points, spin-polarised): 57 s on 16 vCPUs (AMD EPYC).", "HSE06 DFPT permittivity and Born charges with their ground state (40 atoms, 9 k-points, further k-points of its own for the field's response, spin-polarised): 8.3 min on 32 vCPUs (Intel Xeon).", "Together these used 4.7 vCPU-hours."]}}